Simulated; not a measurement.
{"formula": "LaZn2Sn2", "space_group": "I4/mmm", "property": "relaxed structure and formation energy", "method": {"name": "r²SCAN", "program": "dft", "known_error": "On alloys and other crystals with few anions or none in our tests, it missed measured formation enthalpies by 0.05 eV per atom and volumes by 1.5% on average. Its competing phases and elements may have used any of our builds. Put on one zero, their energies agreed within 0.13 meV per atom in nine of ten, but about one magnetic run in fifty ended in another state."}, "notes": ["A learned potential took the relaxation's first steps, and DFT finished it. No distortion of lower symmetry was looked for, except any that an order of spins or orbitals brings, so the crystal may be unstable against one.", "The values with spin–orbit coupling rest on a further run, with no atom moved. All the others leave it out.", "The hull is built from a list of measured and predicted phases of these elements, in the same method. Most of those were relaxed by a learned potential and then loosely by DFT, which in a few left the potential's cell as it was.", "The states at the Fermi level are averaged over about 0.1 eV.", "The formation energy is relative to double hcp La, hcp Zn and grey Sn.", "Our list of phases has no other structure of this formula, so none was compared.", "r²SCAN puts grey tin, the reference for Sn, about 0.1 eV per atom too far below white tin, the metal (against the real difference in Mehl et al., arXiv:2010.07168). So a metal's formation energy can be about 0.1 eV too high for each Sn atom, as our fit to measured intermetallics also finds, with a wide scatter. That changes its energy above the hull only where elemental Sn is a competing phase."], "structure": {"cell": {"a": 4.69, "c": 10.69}, "sites": [["La", "2a", 0, 0, 0], ["Zn", "4e", 0, 0, 0.389], ["Sn", "4d", 0, 0.5, 0.25]], "relaxed_in": "r²SCAN", "before_relaxation": {"source": "a calculated one from the Alexandria database", "space_group": "I4/mmm", "cell": {"a": 4.727, "c": 10.74}, "sites": [["La", "2a", 0, 0, 0], ["Zn", "4e", 0, 0, 0.3887], ["Sn", "4d", 0, 0.5, 0.25]]}}, "values": {"formation_energy_eV_per_atom": -0.438, "energy_above_hull_meV_per_atom": 53, "cohesive_energy_eV_per_atom": 3.12, "band_gap_eV": 0.0, "states_at_fermi_level_per_eV_per_atom": 0.24, "unenhanced_sommerfeld_coefficient_mJ_per_K2_per_mol_of_atoms": 0.57, "density_g_per_cm3": 7.16, "volume_Å3_per_atom": 23.51, "magnetic_order": "none", "formation_energy_with_spin_orbit_eV_per_atom": -0.438, "band_gap_with_spin_orbit_eV": 0.0, "states_at_fermi_level_with_spin_orbit_per_eV_per_atom": 0.24, "dimensions_of_bonding": 3, "is_polar": false, "nearest_neighbours_Å": {"Zn–Zn": 2.37, "Zn–Sn": 2.78, "La–Zn": 3.52}, "neighbours": {"La": "8 Zn at 3.52 Å and 8 Sn at 3.56 Å", "Zn": "1 Zn at 2.37 Å, 4 Sn at 2.78 Å and 4 La at 3.52 Å", "Sn": "4 Zn at 2.78 Å, 4 Sn at 3.32 Å and 4 La at 3.56 Å [distorted cuboctahedron]"}, "lowest_mixture_of_other_formulas": [{"formula": "La2Zn3Sn6", "space_group": "Cmcm", "share_of_atoms": 0.584, "formation_energy_eV_per_atom": -0.445, "structure_is_by_analogy": true}, {"formula": "LaZnSn", "space_group": "P6_3/mmc", "share_of_atoms": 0.245, "formation_energy_eV_per_atom": -0.77, "structure_is_from": "the Materials Project"}, {"formula": "LaZn13", "space_group": "Fm-3c", "share_of_atoms": 0.171, "formation_energy_eV_per_atom": -0.249, "structure_is_from": "the Materials Project"}], "energy_above_that_mixture_meV_per_atom": 53}, "notes_on_the_results": {"notes": ["No lower state came from starting with parallel or opposed spins."]}, "run_times": {"relaxation_and_ground_state": ["The learned potential PET-MAD, first guess at the structure, which DFT may not use (5 atoms): 19 s on 4 vCPUs (AMD EPYC).", "r²SCAN single point, 8 runs: from 6 s (5 atoms, 256 k-points, light settings) to 32 s (10 atoms, 128 k-points, spin-polarised, light settings) on 4 vCPUs (Intel Xeon), summing to 1.9 min.", "r²SCAN single point (10 atoms, 128 k-points, spin-polarised, light settings): 7 s on 16 vCPUs (Intel Xeon).", "r²SCAN relaxation (5 atoms, 400 k-points, 5 steps): 12 s on 4 vCPUs (Intel Xeon).", "r²SCAN single point with band energies (5 atoms, 400 k-points, bands at 172 k-points): 14 s on 4 vCPUs (Intel Xeon).", "r²SCAN single point with density of states (5 atoms, 147 k-points, 1,176-point k-mesh for the density of states): 10 s on 4 vCPUs (Intel Xeon).", "r²SCAN+SOC single point with density of states (5 atoms, 147 k-points, 1,176-point k-mesh for the density of states): 8 s on 16 vCPUs (AMD EPYC).", "Together these used 15 vCPU-minutes."]}}